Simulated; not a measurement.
{"material": "amorphous Be₀.₇B₀.₃O₀.₈₄N₀.₂₁ on GaN", "family": "amorphous insulators on GaN and silicon carbide", "design": {"channel": "GaN", "host": "Be", "guest": "B", "share": 0.3, "nitrogen": 0.2}, "what": "one cell of amorphous Be₀.₇B₀.₃O₀.₈₄N₀.₂₁", "formula": "Be52B22N16O61", "method": "Quenched from the melt with the learned potential PET-MAD, which also gave the vibrations, and relaxed with its cell in r²SCAN (our DFT code). The gap with vibrations is from one snapshot, so its difference from the gap at rest is noisy. A gap is at Γ. It passes over one filled level for every 20 anions, and up to as many empty ones that are spread over fewer than ten atoms. The optical permittivity is from r²SCAN in VASP.", "check_against_measurements": {"summary": "Barriers for holes were compared with 18 photoemission values from three groups, mostly of simple oxides on GaN. A change of insulator within one group's values was 0.63 eV off, against 1.03 eV for predicting no change, but among the metal oxides alone it was hardly better than predicting no change. Barriers for electrons failed the same check (1.6 eV off, no better than no change), and oxynitrides, the interface's own dipole and the other properties are unchecked.", "properties": {"barrier for holes": {"bar": "missed, with an error in a change of 0.63 eV, where 0.5 was allowed and predicting no change gives 1.03", "least_change_taken_as_resolved": "0.65 eV"}}, "failed": {"barrier for electrons": "an error in a change of 1.63 eV, against a bar of 0.50 and 1.60 for predicting no change"}}, "known_limit": "Against 12 measured cases on GaN and SiC, ten of this method's conduction edges were within about 0.8 eV, as often high as low. MgO's was about 3 eV too low, and that of an oxide of Al and Ti 1.5 eV too high. So a change in the barrier for electrons between insulators was no better than predicting none.", "caveats": ["By our own rule, a cell is partly crystallised if its cations' strongest Bragg peak is over half a perfect crystal's. Glassy ones have 0.15 to 0.4 of it, and some lie between.", "The hybrid's gaps of these glasses can miss those of real films by about 2 eV either way. Silica's is 9.9 eV against a measured 8.9 (Afanas'ev and Stesmans, 2000), and MgO's barriers on GaN are 2.3 eV for holes and 0.1 for electrons, against a measured 1.2 and 2.8 (Supardan and colleagues, 2019)."], "quench_ps": 15.3, "partly_crystallised": false, "density_g_cm3": 2.086, "optical_permittivity_zz": 2.625, "gap_ev": {"r2scan": 4.912, "hse06": 5.92, "dielectric_dependent_pbe0": 7.82, "dielectric_dependent_pbe0_with_vibrations": 7.499}, "cations": {"B": {"anions_around": 2.955, "median_bond_angstrom": 1.401}, "Be": {"anions_around": 3.442, "median_bond_angstrom": 1.611}}, "largest_force_left_ev_angstrom": 0.027, "structure_from_learned_potential": {"lattice_angstrom": [[11.509, 0.0, 0.0], [0.0, 11.509, 0.0], [0.0, 0.0, 11.509]], "sites_fractional": [["O", 0.7407, 0.1298, 0.1855], ["O", 0.9759, 0.3101, 0.9089], ["Be", 0.9723, 0.4272, 0.1288], ["O", 0.7663, 0.5181, 0.6588], ["B", 0.8085, 0.676, 0.9861], ["B", 0.518, 0.226, 0.0858], ["N", 0.9461, 0.289, 0.1467], ["N", 0.971, 0.8841, 0.0157], ["O", 0.4146, 0.2171, 0.5715], ["B", 0.585, 0.7813, 0.5676], ["Be", 0.1829, 0.1244, 0.9985], ["Be", 0.9746, 0.9303, 0.7334], ["B", 0.4608, 0.0246, 0.2968], ["O", 0.3959, 0.6228, 0.4186], ["O", 0.3037, 0.3532, 0.4235], ["Be", 0.5759, 0.7412, 0.9817], ["O", 0.5176, 0.8231, 0.4755], ["O", 0.885, 0.2137, 0.34], ["O", 0.8095, 0.7505, 0.3746], ["B", 0.2984, 0.4622, 0.8471], ["O", 0.961, 0.9861, 0.4088], ["B", 0.0091, 0.9255, 0.5108], ["O", 0.7413, 0.9098, 0.2544], ["Be", 0.8358, 0.7627, 0.7825], ["O", 0.5435, 0.8126, 0.8748], ["Be", 0.3037, 0.2428, 0.5011], ["O", 0.0706, 0.4487, 0.0238], ["O", 0.8717, 0.8862, 0.8042], ["B", 0.1728, 0.8481, 0.7966], ["O", 0.9232, 0.6626, 0.7313], ["O", 0.5594, 0.1231, 0.031], ["Be", 0.525, 0.133, 0.8865], ["O", 0.3627, 0.9888, 0.5693], ["Be", 0.8758, 0.5922, 0.6279], ["O", 0.4458, 0.0238, 0.8369], ["O", 0.9751, 0.181, 0.5175], ["B", 0.7265, 0.0858, 0.8788], ["Be", 0.591, 0.4523, 0.6242], ["O", 0.9756, 0.9891, 0.1832], ["O", 0.3624, 0.9972, 0.2579], ["B", 0.1328, 0.632, 0.3736], ["O", 0.2232, 0.8255, 0.1976], ["O", 0.0897, 0.6964, 0.1018], ["Be", 0.7063, 0.6623, 0.407], ["O", 0.8987, 0.791, 0.1969], ["Be", 0.4376, 0.4006, 0.4093], ["Be", 0.1698, 0.1506, 0.1782], ["Be", 0.5841, 0.4153, 0.1659], ["B", 0.324, 0.0205, 0.8435], ["O", 0.0094, 0.1552, 0.7515], ["O", 0.2992, 0.9011, 0.8167], ["O", 0.2092, 0.149, 0.5021], ["B", 0.2617, 0.5207, 0.2253], ["Be", 0.2361, 0.0169, 0.5304], ["O", 0.5683, 0.0419, 0.5521], ["Be", 0.0194, 0.0288, 0.2998], ["Be", 0.8767, 0.1021, 0.4322], ["Be", 0.5151, 0.2982, 0.5874], ["B", 0.1962, 0.7449, 0.1217], ["O", 0.5529, 0.5651, 0.6848], ["Be", 0.4474, 0.8896, 0.8029], ["N", 0.5639, 0.0492, 0.3375], ["N", 0.2473, 0.1141, 0.871], ["Be", 0.1826, 0.402, 0.3803], ["O", 0.7046, 0.7249, 0.7685], ["O", 0.6686, 0.6999, 0.5481], ["N", 0.601, 0.3276, 0.6974], ["N", 0.5055, 0.658, 0.068], ["B", 0.8095, 0.8229, 0.2802], ["N", 0.1836, 0.5303, 0.3164], ["Be", 0.4922, 0.7104, 0.4109], ["Be", 0.0992, 0.0823, 0.8346], ["N", 0.5457, 0.8349, 0.6744], ["N", 0.2474, 0.5727, 0.8416], ["O", 0.291, 0.7018, 0.0452], ["Be", 0.1002, 0.191, 0.4367], ["N", 0.756, 0.5228, 0.3713], ["O", 0.0688, 0.3262, 0.3898], ["Be", 0.9865, 0.1129, 0.6293], ["Be", 0.6725, 0.622, 0.6716], ["Be", 0.7066, 0.037, 0.2818], ["Be", 0.3173, 0.2402, 0.8844], ["Be", 0.4237, 0.5462, 0.6943], ["B", 0.8391, 0.4973, 0.4551], ["Be", 0.4498, 0.5716, 0.3048], ["O", 0.3522, 0.6072, 0.2072], ["N", 0.6611, 0.1523, 0.8109], ["N", 0.6716, 0.5251, 0.164], ["Be", 0.4443, 0.0924, 0.5729], ["Be", 0.8031, 0.3904, 0.6365], ["Be", 0.0304, 0.762, 0.9795], ["Be", 0.3961, 0.3553, 0.1947], ["Be", 0.6274, 0.5205, 0.3053], ["O", 0.1409, 0.9252, 0.5147], ["Be", 0.8698, 0.9349, 0.9318], ["Be", 0.263, 0.9484, 0.1838], ["N", 0.4892, 0.4334, 0.2795], ["N", 0.7019, 0.6912, 0.0239], ["Be", 0.9359, 0.7132, 0.4331], ["B", 0.6259, 0.6153, 0.0959], ["O", 0.4482, 0.2432, 0.8679], ["O", 0.263, 0.3669, 0.916], ["O", 0.8097, 0.2877, 0.7287], ["N", 0.7706, 0.0278, 0.9661], ["O", 0.0319, 0.6781, 0.3322], ["O", 0.9601, 0.9841, 0.613], ["O", 0.9205, 0.5411, 0.1796], ["Be", 0.1975, 0.3725, 0.0446], ["N", 0.9125, 0.669, 0.9363], ["B", 0.6053, 0.7926, 0.7729], ["Be", 0.0452, 0.0018, 0.0575], ["Be", 0.9286, 0.2485, 0.7964], ["B", 0.0146, 0.4211, 0.9223], ["Be", 0.4885, 0.339, 0.7904], ["O", 0.9116, 0.5856, 0.5016], ["O", 0.7414, 0.0693, 0.4316], ["O", 0.4139, 0.2335, 0.1429], ["B", 0.6895, 0.2539, 0.7467], ["O", 0.143, 0.7751, 0.8982], ["O", 0.5881, 0.3201, 0.0798], ["Be", 0.9367, 0.2933, 0.4487], ["O", 0.1769, 0.7694, 0.6946], ["O", 0.0994, 0.1401, 0.2937], ["O", 0.2777, 0.4237, 0.1551], ["Be", 0.2394, 0.6483, 0.7232], ["O", 0.1667, 0.2409, 0.0773], ["O", 0.9901, 0.4962, 0.8311], ["O", 0.1784, 0.6778, 0.4752], ["Be", 0.2249, 0.6718, 0.9262], ["B", 0.6253, 0.0552, 0.4476], ["Be", 0.7974, 0.5278, 0.2305], ["O", 0.8576, 0.3871, 0.5107], ["O", 0.042, 0.1062, 0.9708], ["B", 0.9409, 0.8853, 0.1336], ["O", 0.3943, 0.437, 0.7734], ["B", 0.3906, 0.6532, 0.1017], ["O", 0.5809, 0.6516, 0.3332], ["O", 0.0969, 0.9469, 0.7874], ["Be", 0.3014, 0.6308, 0.5065], ["Be", 0.9888, 0.6613, 0.2009], ["Be", 0.8381, 0.2166, 0.2089], ["Be", 0.0047, 0.2559, 0.2737], ["Be", 0.1285, 0.7891, 0.558], ["B", 0.9452, 0.6045, 0.8343], ["O", 0.3257, 0.6072, 0.6312], ["O", 0.9892, 0.8009, 0.5232], ["O", 0.1895, 0.0326, 0.1087], ["Be", 0.6911, 0.093, 0.0679], ["Be", 0.0109, 0.2337, 0.0292], ["O", 0.5204, 0.4088, 0.5152], ["Be", 0.4804, 0.9212, 0.5675]]}, "structure_after_r2scan": {"lattice_angstrom": [[11.175, 0.022, -0.053], [0.022, 11.579, -0.085], [-0.053, -0.085, 11.731]], "sites_fractional": [["O", 0.7349, 0.1268, 0.1868], ["O", 0.9721, 0.3063, 0.9111], ["Be", 0.971, 0.4256, 0.129], ["O", 0.7657, 0.5156, 0.6527], ["B", 0.8115, 0.6698, 0.9812], ["B", 0.5121, 0.2259, 0.0908], ["N", 0.9425, 0.2884, 0.1474], ["N", 0.9656, 0.8814, 0.0179], ["O", 0.42, 0.219, 0.5698], ["B", 0.5869, 0.7812, 0.571], ["Be", 0.1802, 0.1221, 0.9964], ["Be", 0.9699, 0.9313, 0.7279], ["B", 0.4535, 0.0315, 0.304], ["O", 0.3961, 0.6232, 0.4234], ["O", 0.3087, 0.3521, 0.4214], ["Be", 0.5741, 0.7331, 0.9766], ["O", 0.5162, 0.8238, 0.4818], ["O", 0.8852, 0.2121, 0.3378], ["O", 0.8061, 0.7535, 0.3735], ["B", 0.2956, 0.4621, 0.8467], ["O", 0.9681, 0.9882, 0.4067], ["B", 0.0105, 0.9279, 0.5101], ["O", 0.7307, 0.9099, 0.2571], ["Be", 0.8429, 0.7555, 0.7878], ["O", 0.5436, 0.8082, 0.8735], ["Be", 0.3096, 0.2424, 0.4959], ["O", 0.0674, 0.4467, 0.0246], ["O", 0.8711, 0.8828, 0.8025], ["B", 0.173, 0.8492, 0.797], ["O", 0.931, 0.6554, 0.7278], ["O", 0.5541, 0.126, 0.0317], ["Be", 0.5275, 0.1371, 0.8879], ["O", 0.3655, 0.993, 0.5805], ["Be", 0.8781, 0.5913, 0.624], ["O", 0.4516, 0.0254, 0.8371], ["O", 0.9767, 0.1823, 0.5155], ["B", 0.7298, 0.09, 0.8819], ["Be", 0.5979, 0.4542, 0.6278], ["O", 0.9718, 0.9893, 0.1821], ["O", 0.3534, 0.0024, 0.2629], ["B", 0.1321, 0.6332, 0.3745], ["O", 0.2223, 0.8276, 0.1946], ["O", 0.0852, 0.6967, 0.1007], ["Be", 0.7056, 0.6622, 0.4062], ["O", 0.8936, 0.793, 0.1976], ["Be", 0.4448, 0.4024, 0.4108], ["Be", 0.1768, 0.1511, 0.1742], ["Be", 0.5816, 0.4181, 0.1669], ["B", 0.3264, 0.0218, 0.8444], ["O", 0.0129, 0.1563, 0.7487], ["O", 0.3013, 0.9026, 0.8178], ["O", 0.2149, 0.1474, 0.495], ["B", 0.259, 0.5215, 0.2263], ["Be", 0.2393, 0.0187, 0.5325], ["O", 0.5758, 0.0414, 0.5574], ["Be", 0.0219, 0.0281, 0.2961], ["Be", 0.8805, 0.1028, 0.4305], ["Be", 0.5212, 0.3015, 0.5862], ["B", 0.194, 0.7455, 0.1211], ["O", 0.5498, 0.5644, 0.6869], ["Be", 0.4506, 0.8913, 0.8029], ["N", 0.5579, 0.0582, 0.3472], ["N", 0.2468, 0.1142, 0.8722], ["Be", 0.1847, 0.4017, 0.3787], ["O", 0.7078, 0.7182, 0.7688], ["O", 0.6689, 0.6964, 0.549], ["N", 0.6021, 0.3298, 0.6994], ["N", 0.5049, 0.6538, 0.0653], ["B", 0.8034, 0.8242, 0.2805], ["N", 0.1829, 0.5305, 0.3186], ["Be", 0.4916, 0.7132, 0.4132], ["Be", 0.0979, 0.0807, 0.833], ["N", 0.5506, 0.8358, 0.6771], ["N", 0.2486, 0.5746, 0.8425], ["O", 0.2891, 0.7003, 0.0469], ["Be", 0.104, 0.1893, 0.4302], ["N", 0.7579, 0.5229, 0.3685], ["O", 0.071, 0.3241, 0.3867], ["Be", 0.9862, 0.1162, 0.6268], ["Be", 0.6713, 0.6215, 0.6707], ["Be", 0.701, 0.0387, 0.2839], ["Be", 0.3144, 0.2423, 0.8841], ["Be", 0.4184, 0.541, 0.696], ["B", 0.8419, 0.4985, 0.4523], ["Be", 0.4478, 0.5749, 0.3085], ["O", 0.3503, 0.6087, 0.2083], ["N", 0.6686, 0.1612, 0.8153], ["N", 0.6725, 0.5252, 0.1646], ["Be", 0.45, 0.0952, 0.5812], ["Be", 0.8094, 0.3896, 0.6313], ["Be", 0.0294, 0.763, 0.9774], ["Be", 0.3945, 0.3546, 0.203], ["Be", 0.6268, 0.5221, 0.3021], ["O", 0.1446, 0.9248, 0.5198], ["Be", 0.8676, 0.932, 0.9292], ["Be", 0.2611, 0.9494, 0.1811], ["N", 0.4913, 0.4365, 0.2823], ["N", 0.7037, 0.6851, 0.0216], ["Be", 0.9348, 0.7167, 0.432], ["B", 0.6274, 0.6122, 0.0945], ["O", 0.4483, 0.2452, 0.8671], ["O", 0.2601, 0.3694, 0.9166], ["O", 0.8162, 0.2907, 0.7227], ["N", 0.7656, 0.0246, 0.9663], ["O", 0.0312, 0.6828, 0.3306], ["O", 0.9573, 0.9879, 0.61], ["O", 0.9235, 0.5417, 0.1794], ["Be", 0.1975, 0.3718, 0.045], ["N", 0.9147, 0.6685, 0.9253], ["B", 0.6082, 0.7891, 0.7739], ["Be", 0.0403, 0.0012, 0.0559], ["Be", 0.9317, 0.2497, 0.7947], ["B", 0.0124, 0.4168, 0.9235], ["Be", 0.4861, 0.337, 0.7874], ["O", 0.9136, 0.5883, 0.4999], ["O", 0.7448, 0.069, 0.4311], ["O", 0.4102, 0.23, 0.1556], ["B", 0.6938, 0.2584, 0.7473], ["O", 0.1444, 0.7783, 0.8979], ["O", 0.5779, 0.3234, 0.0808], ["Be", 0.9379, 0.2927, 0.445], ["O", 0.1765, 0.7693, 0.6965], ["O", 0.1034, 0.1401, 0.2877], ["O", 0.2751, 0.4231, 0.1579], ["Be", 0.2358, 0.6468, 0.724], ["O", 0.1666, 0.2396, 0.0734], ["O", 0.9902, 0.4881, 0.8315], ["O", 0.1759, 0.6779, 0.4771], ["Be", 0.2279, 0.6749, 0.9258], ["B", 0.6268, 0.0569, 0.4522], ["Be", 0.7997, 0.5272, 0.2313], ["O", 0.862, 0.3893, 0.5069], ["O", 0.0362, 0.1033, 0.9696], ["B", 0.9354, 0.885, 0.1336], ["O", 0.3882, 0.4319, 0.7696], ["B", 0.3893, 0.6512, 0.1034], ["O", 0.5791, 0.6545, 0.3322], ["O", 0.0946, 0.9473, 0.7857], ["Be", 0.2997, 0.6278, 0.5098], ["Be", 0.9875, 0.6634, 0.2006], ["Be", 0.8341, 0.2154, 0.2098], ["Be", 0.0056, 0.2548, 0.2712], ["Be", 0.1286, 0.7897, 0.5604], ["B", 0.9507, 0.5985, 0.8291], ["O", 0.3171, 0.5976, 0.6314], ["O", 0.9864, 0.8046, 0.5226], ["O", 0.1899, 0.0321, 0.1036], ["Be", 0.6872, 0.0896, 0.0689], ["Be", 0.0068, 0.2316, 0.0299], ["O", 0.5301, 0.4094, 0.5153], ["Be", 0.484, 0.9235, 0.5739]]}, "run_times": ["r²SCAN and HSE06 on the channel's crystal in our DFT code (4 atoms): 11 s on 16 vCPUs (Intel Xeon).", "melt, quench and vibrations of the glass with PET-MAD, 6 runs (151 atoms): 2,880 to 4,145 s each on 4 vCPUs (AMD EPYC).", "r²SCAN relaxation of the glass in our DFT code, 6 runs (151 atoms): 141 to 444 s each on 16 vCPUs (Intel Xeon).", "levels of the glass in our DFT code, once with HSE06 and twice with dielectric-dependent PBE0, 6 runs (151 atoms): 191 to 449 s each on 16 vCPUs (Intel Xeon).", "melt and quench of the insulator on the channel with PET-MAD, 10 runs (334 atoms): 776 to 3,225 s each on 16 vCPUs (AMD EPYC, Intel Xeon).", "r²SCAN relaxation of the stack in our DFT code, 10 runs (424 atoms): 281 to 1,135 s each on 16 vCPUs (Intel Xeon)."]}